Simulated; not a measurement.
{"formula": "ZrHg", "space_group": "P4/mmm", "property": "relaxed structure and formation energy", "method": {"name": "r²SCAN", "program": "our DFT code", "known_error": "On alloys and other crystals with few anions or none in our tests, it missed measured formation enthalpies by 0.05 eV per atom and volumes by 1.5% on average. Its competing phases and elements may have used one too. Put on one zero, their energies agreed within 0.13 meV per atom in nine of ten, but about one magnetic run in fifty ended in another state."}, "notes": ["A learned potential took the relaxation's first steps, and DFT finished it. No distortion of lower symmetry was looked for, except any that an order of spins or orbitals brings, so the crystal may be unstable against one.", "The values with spin–orbit coupling rest on a further run, with no atom moved and the spins started along c. All the others leave it out. In our tests on six compounds, our DFT code and VASP differed by 0.01 eV per atom on average in the coupling's effect on the formation energy.", "The hull is built from a list of measured and predicted phases of these elements, in the same method. Most of those were relaxed by a learned potential and then loosely by DFT, which in a few left the potential's cell as it was.", "In our tests the cohesive energies of 22 transition metals missed by 0.4 eV per atom on average, and a compound carries its elements' errors in proportion.", "The states at the Fermi level are averaged over about 0.1 eV.", "r²SCAN can give a metal moments that are too large, or that the real one lacks, and can choose the wrong order."], "caution": "Some of these results are doubtful; see the notes after them.", "values": {"formation_energy_eV_per_atom": -0.246, "energy_above_hull_meV_per_atom": 0, "cohesive_energy_eV_per_atom": 3.32, "band_gap_eV": 0.0, "states_at_fermi_level_per_eV_per_atom": 0.55, "unenhanced_sommerfeld_coefficient_mJ_per_K2_per_mol_of_atoms": 1.29, "density_g_per_cm3": 11.35, "volume_Å3_per_atom": 21.35, "magnetic_order": "antiferromagnetic", "kind_of_order_is_decided_in_this_method": false, "net_moment_μB_per_formula_unit": 0.0, "formation_energy_with_spin_orbit_eV_per_atom": -0.318, "band_gap_with_spin_orbit_eV": 0.0, "states_at_fermi_level_with_spin_orbit_per_eV_per_atom": 0.56, "dimensions_of_bonding": 3, "is_polar": false, "nearest_neighbours_Å": {"Zr–Hg": 3.08}, "neighbours": {"Zr": "8 Hg at 3.08 Å and 4 Zr at 3.18 Å [cuboctahedron]", "Hg": "8 Zr at 3.08 Å and 4 Hg at 3.18 Å [cuboctahedron]"}, "lowest_mixture_of_other_formulas": [{"formula": "Zr5Hg4", "space_group": "P6_3/mcm", "share_of_atoms": 0.75, "formation_energy_eV_per_atom": -0.211, "structure_is_from": "Alexandria"}, {"formula": "ZrHg2", "space_group": "I4/mmm", "share_of_atoms": 0.25, "formation_energy_eV_per_atom": -0.151, "structure_is_from": "Alexandria"}], "energy_above_that_mixture_meV_per_atom": -50}, "measured": ["Measured at an unlisted temperature: a = 3.147 Å and c = 4.170 Å (Transactions of the American Institute of Mining, Metallurgical and Petroleum Engineers 200, 219, 1954; COD 1522699). The relaxed volume is 3.4% larger.", "Measured: volume 20.65 Å³/atom (diffraction)."], "structure": {"cell": {"a": 3.18, "c": 4.223}, "sites": [["Zr", "1a", 0, 0, 0], ["Hg", "1d", 0.5, 0.5, 0.5]], "relaxed_in": "r²SCAN", "before_relaxation": {"source": "a measured one from the Crystallography Open Database", "space_group": "P4/mmm", "cell": {"a": 3.147, "c": 4.17}, "sites": [["Zr", "1a", 0, 0, 0], ["Hg", "1d", 0.5, 0.5, 0.5]]}}, "notes_on_the_results": {"notes": ["The formation energy is relative to ω-Zr (lower in r²SCAN than its usual form) and solid Hg.", "Learned potentials relaxed some other structures of this formula and put them higher, and DFT didn't calculate them, so one may still be lower. The nearest are in space groups Pm-3m and P4/nmm, and are estimated to lie about 40 and 95 meV per atom higher.", "The relaxed crystal is itself among the listed phases, one from the Materials Project, and the Materials Project or the COD lists a sample in its space group.", "The magnetic order is undecided, since the lowest states are too close to rank with confidence.", "In its magnetic order, a distortion strains the crystal by up to 1.3% and shifts atoms by up to 0.02 Å, which is averaged out in the structure that is given."]}, "run_times": {"relaxation_and_ground_state": ["Our DFT code, r²SCAN single point, 9 runs: from 5 s (2 atoms, 192 k-points, spin-polarised) to 18 s (4 atoms, 864 k-points, spin-polarised, light settings) on 4 vCPUs (AMD EPYC), summing to 98 s.", "Our DFT code, r²SCAN single point, 3 runs (8 atoms, spin-polarised): from 10 s (432 k-points, light settings) to 28 s (1,280 k-points) on 16 vCPUs (AMD EPYC), summing to 50 s.", "Our DFT code, r²SCAN relaxation (2 atoms, 2,028 k-points, spin-polarised, 5 steps): 20 s on 4 vCPUs (AMD EPYC).", "Our DFT code, r²SCAN relaxation, 5 runs (spin-polarised): from 12 s (2 atoms, 4,840 k-points, 5 steps) to 47 s (8 atoms, 1,280 k-points, 5 steps) on 16 vCPUs, summing to 2.0 min.", "Our DFT code, r²SCAN single point with band energies (8 atoms, 1,280 k-points, bands at 242 k-points, spin-polarised): 28 s on 16 vCPUs (AMD EPYC).", "Our DFT code, r²SCAN single point with density of states (8 atoms, 120 k-points, 960-point k-mesh for the density of states, spin-polarised): 16 s on 16 vCPUs (AMD EPYC).", "Our DFT code, r²SCAN+SOC single point with density of states (8 atoms, 120 k-points, 960-point k-mesh for the density of states): 2.2 min on 16 vCPUs (AMD EPYC).", "Together these used 1.7 vCPU-hours."]}}